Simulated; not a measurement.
{"formula": "Sr3B2S6", "space_group": "C2/c", "property": "point defect", "of": {"defect": "interstitial H"}, "method": {"name": "r²SCAN supercell at one k-point, searched from several starting structures in PBEsol, corrected for its size, and set against HSE06's band edges", "program": "VASP 6.6.1, with our DFT code for the band edges and the permittivity, and pydefect 0.10.1 for the correction", "known_error": "Hydrogen's levels were 0.07 eV from measured ones on average in eight semiconductors, though in wide gaps it came out deep where a shallow state is also seen; formation energies were 0.5 eV off for Schottky and Frenkel pairs, nearly all in halides, and a like calculation of neutral oxygen vacancies was 0.8 eV off."}, "notes": ["Charges from +1 to −1 were calculated, in a supercell of 66 atoms whose images lie 10.2 Å apart. There, at one mean-value k-point, away from Γ, VASP relaxed ten defect structures with PBEsol, and then, with r²SCAN, the best at each charge that the defect held. A relaxation stops, often at its first step in the second functional, once it is predicted to gain under 4 meV more in the first or 8 meV in the second, and that gain is counted. One that runs out of steps may have up to 50 meV left. The size correction (after Kumagai and Oba) uses a static permittivity of 8.8 to 9.2 by axis.", "Only its likeliest places were calculated, so a lower one may have been missed. Only the nearest neighbours are listed, so longer bonds may be left out. HSE06 often makes so wide a gap too narrow, by a few tenths of an eV or, in the widest, by over 2 eV, so levels may lie further from one edge or both than is given, and one just inside the true gap may be missed. The edges' error also passes into the formation energies of charged states, and of those with a shallow or localised carrier.", "The remaining notes are on the crystal's structure and ground state.", "The gap in r²SCAN is typically 20 to 30% too narrow, by our tests."], "caution": "Some of these results are doubtful; see the notes after them.", "structure": {"cell": {"a": 10.241, "b": 6.646, "c": 15.512, "beta": 102.3}, "sites": [["Sr", "4e", 0, 0.0192, 0.25], ["Sr", "8f", 0.1628, 0.4862, 0.5868], ["B", "8f", 0.1386, 0.3967, 0.8649], ["S", "8f", 0.0744, 0.2027, 0.9294], ["S", "8f", 0.111, 0.3416, 0.3923], ["S", "8f", 0.2218, 0.3069, 0.7801]], "relaxed_in": "r²SCAN", "starting_structure": "a measured one from the Crystallography Open Database"}, "values": {"host_band_gap_eV": 3.3, "stable_charges": [1, -1], "transition_levels": [{"charges": "+1/-1", "above_valence_band_eV": 1.43, "below_conduction_band_eV": 1.87}], "formation_energy_with_fermi_level_at_valence_band_top_eV": {"+1": 0.03, "-1": 2.89}, "formation_energy_with_fermi_level_in_mid_gap_eV": 1.24, "growth_for_these_energies": {"favours_the_defect": "most", "chemical_potentials_from_elements_at_0_K_eV": {"H": -0.71}, "in_equilibrium_with": ["H₂ gas at 1000 K and 1 bar"]}}, "ground_state": {"method": "r²SCAN", "program": "our DFT code", "energy_above_hull_meV_per_atom": 0, "magnetic_order": "none"}, "notes_on_the_results": {"notes": ["Aligned by the mean electrostatic potential, HSE06's valence-band top lies 0.43 eV below r²SCAN's, and its conduction-band bottom 0.20 eV above r²SCAN's, whose gap is 2.67 eV with the supercell's settings. Unless it is said below, a deep level stays put while those edges move, so its depth changes by that edge's shift.", "The level (+1/−1) takes more than one electron at once (negative U), and there the charge 0 lies 0.60 eV higher with its hole self-trapped (and its self-interaction taken out).", "At a charge of +1, it has 1 S at 1.40 Å. At a charge of −1, it has 1 B at 1.23 Å.", "These further numbers aren't settled. The distortion that traps the hole costs 0.69 eV, so that its light would peak at 1.79 eV.", "With the Fermi level at the valence-band top, the formation energy is 2.06 eV at a charge of 0. By these runs that charge is never stable.", "H₂ is taken as no richer than at 1000 K and 1 bar, and all else is at 0 K. Steam and hydrogen's other gaseous compounds are counted only as solids at 0 K, so in a crystal that hydrogen reduces easily the true formation energy is higher. With the Fermi level less than 0.41 eV below the conduction-band bottom its energy is below zero, so it would form until it had pushed the Fermi level back."]}, "run_times": {"this_property": ["Our DFT code, r²SCAN single point (22 atoms, 24 k-points): 12 s on 4 vCPUs (AMD EPYC).", "Our DFT code, HSE06 single point with band energies (22 atoms, 30 k-points, bands at 4 k-points): 2.3 min on 32 vCPUs (AMD EPYC).", "Our DFT code, r²SCAN single point with band energies (22 atoms, 36 k-points, bands at 4 k-points): 18 s on 4 vCPUs (AMD EPYC).", "Our DFT code, r²SCAN DFPT Γ-point phonons, permittivity and Born charges with their ground state (22 atoms, 32 k-points, further k-points of its own for the field's response): 81 s on 16 vCPUs (AMD EPYC).", "pydefect, finite-size charge corrections, 18 runs: 2 to 5 s each on 4 vCPUs (AMD EPYC), summing to 55 s.", "Its runs, timed or not, include those on the perfect crystal, and any on an element, but not those behind its hull of competing phases."]}}